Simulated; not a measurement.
{"formula": "ZnC4N6", "space_group": "Pnma", "property": "Seebeck coefficient against doping and temperature", "of": {"carriers": "electrons"}, "method": {"name": "Boltzmann equation at a constant relaxation time, on r²SCAN's bands with spin–orbit coupling and without rVV10", "program": "The DFT code and BoltzTraP2 26.3.1", "known_error": "In our only tests with gaps over 1 eV in r²SCAN, on three oxides and TiCoSb, whose gaps reach 2.2 eV, it fell short of all 14 measured coefficients, typically by a third."}, "notes": ["BoltzTraP2 interpolated the bands from 104 k-points that symmetry leaves distinct, and misses further points near the edges by about 1 meV.", "Each mass is that of one parabolic band with as many electrons and the same conductivity or Seebeck coefficient.", "While one sign of carrier conducts, the coefficient depends on how the relaxation time changes with energy, and not on its length. The second set of values has scattering in proportion to the density of states, which in doped crystals missed measurements by more, nearly always falling short, and sometimes had the wrong sign.", "Doping only moves the Fermi level in the static crystal's bands, which is crude at 10²¹ per cm³. Phonon drag and polarons are left out, and whether the crystal can be so doped or so heated isn't calculated.", "The remaining notes are on the crystal's structure and ground state.", "The gap in r²SCAN+rVV10 is typically 20 to 30% too narrow, by our tests."], "caution": "Some of these results are doubtful; see the notes after them.", "values": {"net_doping_per_cm3": [1e+18, 1e+19, 1e+20, 1e+21], "seebeck_coefficient_microvolt_per_K": {"300 K": [-649, -451, -255, -87], "600 K": [-732, -534, -337, -152], "900 K": [-778, -580, -382, -189]}, "seebeck_coefficient_with_scattering_by_density_of_states_microvolt_per_K": {"300 K": [-609, -411, -218, -33], "600 K": [-683, -484, -287, -98], "900 K": [-734, -536, -338, -149]}, "seebeck_coefficient_by_axis_microvolt_per_K": {"a": {"300 K": [-648, -450, -253, -76], "600 K": [-719, -521, -323, -133], "900 K": [-760, -562, -364, -169]}, "b": {"300 K": [-668, -470, -276, -123], "600 K": [-776, -578, -381, -198], "900 K": [-819, -621, -423, -228]}, "c": {"300 K": [-596, -398, -202, -50], "600 K": [-689, -491, -295, -125], "900 K": [-760, -562, -366, -186]}}, "conductivity_over_relaxation_time_1e18_per_ohm_m_s": {"300 K": [0.016, 0.16, 1.5, 13], "600 K": [0.012, 0.12, 1.2, 9.8], "900 K": [0.009, 0.09, 0.89, 7.9]}, "conductivity_over_relaxation_time_by_axis_1e18_per_ohm_m_s": {"a": {"300 K": [0.036, 0.36, 3.5, 28], "600 K": [0.025, 0.25, 2.5, 20], "900 K": [0.018, 0.18, 1.8, 15]}, "b": {"300 K": [0.0088, 0.088, 0.88, 8.7], "600 K": [0.0086, 0.086, 0.86, 8.5], "900 K": [0.0081, 0.081, 0.81, 8.0]}, "c": {"300 K": [0.0022, 0.021, 0.19, 0.91], "600 K": [0.0011, 0.011, 0.1, 0.7], "900 K": [0.00072, 0.0071, 0.07, 0.57]}}, "fermi_level_above_the_conduction_band_bottom_eV": {"300 K": [-0.14, -0.08, -0.01, 0.09], "600 K": [-0.33, -0.21, -0.09, 0.05], "900 K": [-0.55, -0.37, -0.19, 0.01]}, "conductivity_mass_in_electron_masses": {"300 K": [1.8, 1.8, 1.8, 2.2], "600 K": [2.4, 2.4, 2.4, 2.9], "900 K": [3.1, 3.1, 3.2, 3.6]}, "seebeck_mass_in_electron_masses": {"300 K": [3.3, 3.3, 3.3, 3.0], "600 K": [3.2, 3.2, 3.2, 3.1], "900 K": [3.0, 3.0, 3.0, 2.9]}, "highest_power_factor_over_relaxation_time_1e10_W_per_m_K2_s": {"300 K": 12, "600 K": 23, "900 K": 28}, "doping_at_that_power_factor_per_cm3": {"300 K": 3e+20, "600 K": 7e+20, "900 K": 1e+21}, "seebeck_coefficient_at_that_power_factor_microvolt_per_K": {"300 K": -166, "600 K": -174, "900 K": -189}, "gap_of_these_bands_eV": 5.15}, "structure": {"cell": {"a": 7.659, "b": 7.6, "c": 11.332}, "sites": [["Zn", "4c", 0.2163, 0.25, 0.1558], ["C", "4c", 0.0643, 0.25, 0.478], ["C", "4c", 0.3627, 0.25, 0.4724], ["C", "8d", 0.2258, 0.1007, 0.7755], ["N", "4c", 0.0042, 0.25, 0.0649], ["N", "4c", 0.1612, 0.25, 0.8039], ["N", "4c", 0.2155, 0.25, 0.5259], ["N", "4c", 0.4188, 0.25, 0.0525], ["N", "8d", 0.2261, 0.0425, 0.2569]], "relaxed_in": "r²SCAN+rVV10", "starting_structure": "a measured one from the Crystallography Open Database"}, "ground_state": {"method": "r²SCAN+rVV10", "program": "dft", "energy_above_hull_meV_per_atom": 293, "magnetic_order": "none"}, "notes_on_the_results": {"notes": ["The bands have a gap of 5.15 eV, against a gap of 5.15 eV without spin–orbit coupling.", "Within 0.3 eV of their bottom, the conduction bands have minima at the zone-boundary point k = (0.5, 0, 0) (one valley, shared by 2 bands), at the zone-boundary point k = (0, 0.5, 0.5) (one valley, shared by 2 bands, 0.12 eV higher), at the zone-boundary point k = (0, 0.5, 0) (one valley, shared by 2 bands, 0.18 eV higher) and at Γ (one valley, 0.28 eV higher). Here k is in the reciprocal axes of the conventional cell. Valleys with a barrier of under 15 meV between them count as one.", "The values without an axis are for grains of all orientations side by side. It can conduct under 5% as well along c as it does at best, so the coefficient there is of little use.", "The highest power factor is sought among the dopings of 10¹⁷ to 10²¹ per cm³ that give the coefficient the carriers' own sign, and leave the Fermi level within 0.5 eV of the gap. At 900 K it is still rising at one of those limits."]}, "run_times": {"this_property": ["r²SCAN single point (44 atoms, 18 k-points): 30 s on 4 vCPUs (Intel Xeon).", "r²SCAN single point (44 atoms, 72 k-points): 10 s on 16 vCPUs (Intel Xeon).", "r²SCAN single point with band energies, 3 runs (44 atoms, 18 k-points): from 20 s (bands at 6 k-points) to 31 s (bands at 56 k-points) on 16 vCPUs, summing to 78 s.", "r²SCAN+SOC single point with band energies, 3 runs (44 atoms, 18 k-points): from 3.8 min (bands at 20 k-points) to 27 min (bands at 98 k-points) on 16 vCPUs, summing to 41 min.", "BoltzTraP2, band interpolation and Boltzmann transport (44 atoms, 33 bands, 104 irreducible k-points): 7 s on 4 vCPUs (Intel Xeon).", "BoltzTraP2, band interpolation and search for valleys (44 atoms, 33 bands, 104 irreducible k-points): 3 s on 4 vCPUs (Intel Xeon).", "Together these used 11 vCPU-hours."]}}